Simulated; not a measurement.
{"formula": "Ti6InSi", "space_group": "P-6m2", "property": "relaxed structure and formation energy", "method": {"name": "r²SCAN", "program": "dft", "known_error": "On alloys and other crystals with few anions or none in our tests, it missed measured formation enthalpies by 0.05 eV per atom and volumes by 1.5% on average. Its competing phases and elements may have used any of our builds. Put on one zero, their energies agreed within 0.13 meV per atom in nine of ten, but about one magnetic run in fifty ended in another state."}, "notes": ["A learned potential took the relaxation's first steps, and DFT finished it. No distortion of lower symmetry was looked for, except any that an order of spins or orbitals brings, so the crystal may be unstable against one.", "The hull is built from a list of measured and predicted phases of these elements, in the same method. Most of those were relaxed by a learned potential and then loosely by DFT, which in a few left the potential's cell as it was.", "In our tests the cohesive energies of 22 transition metals missed by 0.4 eV per atom on average, and a compound carries its elements' errors in proportion.", "The states at the Fermi level are averaged over about 0.1 eV.", "A label such as Ti1 counts that element's sites, in the structure's order.", "Our list of phases has no other structure of this formula, so none was compared."], "caution": "Some of these results are doubtful; see the notes after them.", "values": {"formation_energy_eV_per_atom": -0.297, "energy_above_hull_meV_per_atom": 69, "cohesive_energy_eV_per_atom": 4.69, "band_gap_eV": 0.0, "states_at_fermi_level_per_eV_per_atom": 0.64, "unenhanced_sommerfeld_coefficient_mJ_per_K2_per_mol_of_atoms": 1.51, "density_g_per_cm3": 5.34, "volume_Å3_per_atom": 16.71, "magnetic_order": "antiferromagnetic", "kind_of_order_is_decided_in_this_method": false, "net_moment_μB_per_formula_unit": 0.0, "dimensions_of_bonding": 3, "is_polar": false, "nearest_neighbours_Å": {"Ti–Ti": 2.78, "Ti–Si": 2.83, "Ti–In": 2.86}, "neighbours": {"Ti1": "8 Ti (2 at 2.78, 4 at 2.87 and 2 at 2.98 Å), 2 Si at 2.83 Å and 2 In at 2.88 Å [anticuboctahedron]", "Ti2": "2 In at 2.86 Å, 8 Ti (6 at 2.87 and 2 at 2.89 Å) and 2 Si at 2.88 Å [anticuboctahedron]", "In": "12 Ti (6 at 2.86 and 6 at 2.88 Å) [anticuboctahedron]", "Si": "12 Ti (6 at 2.83 and 6 at 2.88 Å) [anticuboctahedron]"}, "lowest_mixture_of_other_formulas": [{"formula": "Ti3In", "space_group": "I4/mmm", "share_of_atoms": 0.5, "formation_energy_eV_per_atom": -0.197, "structure_is_from": "the Materials Project"}, {"formula": "Ti2Si", "space_group": "I4/mcm", "share_of_atoms": 0.375, "formation_energy_eV_per_atom": -0.714, "structure_is_by_analogy": true}, {"formula": "Ti", "share_of_atoms": 0.125}], "energy_above_that_mixture_meV_per_atom": 69}, "structure": {"cell": {"a": 5.76, "c": 4.653}, "sites": [["Ti", "3j", 0.4945, 0.5055, 0], ["Ti", "3k", 0.8325, 0.1675, 0.5], ["In", "1a", 0, 0, 0], ["Si", "1d", "1/3", "2/3", 0.5]], "relaxed_in": "r²SCAN", "before_relaxation": {"source": "a guess, made by putting other elements into a known structure and scaling its cell", "space_group": "P-6m2", "cell": {"a": 5.752, "c": 4.646}, "sites": [["Ti", "3j", 0.4945, 0.5055, 0], ["Ti", "3k", 0.8357, 0.1643, 0.5], ["In", "1a", 0, 0, 0], ["Si", "1d", "1/3", "2/3", 0.5]]}}, "notes_on_the_results": {"notes": ["The formation energy is relative to ω-Ti (lower in r²SCAN than its usual form), tetragonal In and diamond Si.", "The magnetic order is undecided, since the lowest states are too close to rank with confidence. Only some starts reach its moments, and DFT often gives such a metal moments that the real one lacks, so this one's may not be real."]}, "run_times": {"relaxation_and_ground_state": ["The learned potential PET-MAD, first guess at the structure, which DFT may not use (8 atoms): 15 s on 4 vCPUs (AMD EPYC).", "r²SCAN single point, 9 runs: from 9 s (8 atoms, 288 k-points, light settings) to 48 s (8 atoms, 288 k-points, spin-polarised, light settings) on 4 vCPUs (AMD EPYC), summing to 3.4 min.", "r²SCAN single point, 4 runs (16 atoms, spin-polarised): from 21 s (144 k-points, light settings) to 56 s (550 k-points) on 16 vCPUs (AMD EPYC), summing to 2.2 min.", "r²SCAN relaxation (8 atoms, 392 k-points, 6 steps): 23 s on 4 vCPUs (AMD EPYC).", "r²SCAN single point with band energies (16 atoms, 550 k-points, bands at 174 k-points, spin-polarised): 1.8 min on 16 vCPUs (AMD EPYC).", "Together these used 80 vCPU-minutes."]}}